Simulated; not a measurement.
{"material": "amorphous Zr₀.₈Dy₀.₂O₁.₉ on GaN", "family": "amorphous insulators on GaN and silicon carbide", "design": {"channel": "GaN", "host": "Zr", "guest": "Dy", "share": 0.2, "nitrogen": 0}, "what": "band alignment of amorphous Zr₀.₈Dy₀.₂O₁.₉ on GaN(0001)", "method": "The line-up is the mean of 9 stacks in r²SCAN, and the insulator's edges are the median of 3 vibrating cells in dielectric-dependent PBE0. All were quenched with the learned potential PET-MAD. The channel's edges are HSE06's, with spin–orbit coupling. The code is our DFT code, but for the channel's lattice and spin–orbit shift and the permittivity, which are VASP's. The interfaces are abrupt, with no interlayer. A stack has a gap if r²SCAN gives it over 0.3 eV at its one k-point. The others are averaged in, and the barriers are unsound if they are the majority. VASP is version 6.6.1, in our patched build r9 for the channel, and its unpatched build for the permittivity. Stacks and cells of the glass are tested by their structures, with limits of our own, and those that fail are left out of the means. A stack fails if no chain of bonds leads through its insulator, if it holds a molecule of N₂, or if it partly crystallised. A cell of the glass fails for either of the last two reasons, and also counts as partly crystallised if neighbouring cations' bond-order vectors q₆ overlap by over 0.5 on average. One with a bond between two anions is also run in r²SCAN on 2×2×2 k-points, and fails unless it has a gap of at least 0.5 eV there. Any that fail several tests are counted under only one. The method's own check against measurements was made without these tests. The optical permittivity is from r²SCAN in VASP.", "check_against_measurements": {"summary": "Barriers for holes were compared with 18 photoemission values from three groups, mostly of simple oxides on GaN. A change of insulator within one group's values was 0.63 eV off, against 1.03 eV for predicting no change, but among the metal oxides alone it was hardly better than predicting no change. Barriers for electrons failed the same check (1.6 eV off, no better than no change), and oxynitrides, the interface's own dipole and the other properties are unchecked.", "properties": {"barrier for holes": {"bar": "missed, with an error in a change of 0.63 eV, where 0.5 was allowed and predicting no change gives 1.03", "least_change_taken_as_resolved": "0.65 eV"}}, "failed": {"barrier for electrons": "an error in a change of 1.63 eV, against a bar of 0.50 and 1.60 for predicting no change"}}, "known_limit": "Against 12 measured cases on GaN and SiC, ten of this method's conduction edges were within about 0.8 eV, as often high as low. MgO's was about 3 eV too low, and that of an oxide of Al and Ti 1.5 eV too high. So a change in the barrier for electrons between insulators was no better than predicting none. Where our DFT code holds a lanthanide's 4f shell in the core, it uses pslibrary's PAW files with an added f projector. That projector was set by agreement with VASP, so a repeat in VASP isn't wholly independent.", "caveats": ["The learned potential treated Dy as Y. DFT has Dy with its 4f shell in the core, so the edges leave out any 4f levels.", "By our own rule, a cell is partly crystallised if its cations' strongest Bragg peak is over half a perfect crystal's. Glassy ones have 0.15 to 0.4 of it, and some lie between.", "The hybrid's gaps of these glasses can miss those of real films by about 2 eV either way. Silica's is 9.9 eV against a measured 8.9 (Afanas'ev and Stesmans, 2000), and MgO's barriers on GaN are 2.3 eV for holes and 0.1 for electrons, against a measured 1.2 and 2.8 (Supardan and colleagues, 2019)."], "against_photoemission": "This very pair wasn't compared. In the check's ZrO₂ on GaN, the insulator's conduction edge over the channel's valence edge is 0.32 eV below one group's measured value, and the barrier for holes is 0.75 eV above one group's measured value. This design may miss by another amount.", "percent_of_stacks_with_a_gap": 100.0, "channel_gap_ev": 3.154, "values": {"electron_barrier_ev": 1.168, "hole_barrier_ev": 0.891, "insulator_gap_ev": 5.214, "density_g_cm3": 5.952, "optical_permittivity": 4.457}, "standard_errors_of_sampling": {"electron_barrier_ev": 0.104, "hole_barrier_ev": 0.159, "insulator_gap_ev": 0.217, "density_g_cm3": 0.094, "optical_permittivity": 0.077}, "tests_of_the_structures": {"stacks": {"calculated": 10, "passed": 9, "partly_crystallised": 1}, "cells_of_the_glass": {"calculated": 6, "passed": 3, "partly_crystallised": 3}}, "definitions": "The barrier for holes is the channel's valence edge less the insulator's, and that for electrons is the insulator's conduction edge less the channel's. By our own rule, the glass's valence edge passes over one filled level for every 20 anions, which in oxides usually puts it 0.2 to 0.7 eV under the highest, and with nitrogen can put it further. Its conduction edge passes over up to as many empty levels that are spread over fewer than ten atoms.", "run_times": ["r²SCAN and HSE06 on the channel's crystal in our DFT code (4 atoms): 11 s on 16 vCPUs (Intel Xeon).", "melt, quench and vibrations of the glass with PET-MAD, 6 runs (87 atoms): 857 to 2,019 s each on 4 vCPUs (AMD EPYC, Intel Xeon).", "r²SCAN relaxation of the glass in our DFT code, 6 runs (87 atoms): 115 to 360 s each on 16 vCPUs (AMD EPYC, Intel Xeon).", "levels of the glass in our DFT code, once with HSE06 and twice with dielectric-dependent PBE0, 6 runs (87 atoms): 137 to 393 s each on 16 vCPUs (AMD EPYC, Intel Xeon).", "melt and quench of the insulator on the channel with PET-MAD, 10 runs (293 atoms): 800 to 1,770 s each on 16 vCPUs (AMD EPYC, Intel Xeon).", "r²SCAN relaxation of the stack in our DFT code, 10 runs (383 atoms): 361 to 1,675 s each on 16 vCPUs (AMD EPYC, Intel Xeon)."]}